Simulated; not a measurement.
{"formula": "GeTe2", "space_group": "I-42d", "property": "Bader charges", "method": {"name": "r²SCAN+rVV10, with Bader's analysis of the density", "program": "our DFT code", "known_error": "In our tests on over 100 crystals, our DFT code's and VASP's mean charges of an element differed by 0.01 e in the median, and by about 0.3 e at most, in perchlorates, where our DFT code's match a calculation with all the electrons."}, "notes": ["A Bader charge is not an oxidation state: in a salt it's usually smaller, and in an alloy it also counts how the atoms share the space.", "Our own script averages the atoms' charges, and gives any maximum of the density on a bond between two like atoms of a non-metal or metalloid to those atoms.", "The values leave out spin–orbit coupling.", "The remaining notes are on the crystal's structure and ground state.", "With spin–orbit coupling a gap in r²SCAN+rVV10 is usually too narrow, so it needn't be nearer the real one than the gap without."], "caution": "The crystal's structure or ground state is in some doubt; see the notes after the results.", "values": {"mean_charges_e": {"Ge": 0.41, "Te": -0.21}, "mean_basin_volumes_Å3": {"Ge": 20.4, "Te": 40.6}}, "structure": {"cell": {"a": 6.148, "c": 10.745}, "sites": [["Ge", "4a", 0, 0, 0], ["Te", "8d", 0.261, 0.25, 0.125]], "relaxed_in": "r²SCAN+rVV10", "starting_structure": "a calculated one from the Alexandria database"}, "ground_state": {"method": "r²SCAN+rVV10", "program": "our DFT code", "energy_above_hull_meV_per_atom": 25, "magnetic_order": "none"}, "notes_on_the_results": {"notes": ["The remaining notes are on the crystal's structure and ground state.", "In r²SCAN+rVV10, a gap as narrow as this crystal's is often half the real one, or less."]}, "run_times": {"this_property": ["Our DFT code, r²SCAN+rVV10 single point with Bader charges (6 atoms, 200 k-points): 20 s on 4 vCPUs (Intel Xeon)."]}}